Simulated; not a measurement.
{"formula": "CeFe4P12", "space_group": "Im-3", "property": "each d shell's own U and V, and the gap and moments with them", "method": {"name": "linear response for U and V in r²SCAN, starting from the crystal as relaxed in r²SCAN", "program": "dft", "settings": {"element": "Fe"}, "run_in": "r²SCAN+U+V", "as_run": ["The DFT code calculated U and V by linear response in r²SCAN, without spin and with no atom moved, and repeated that until they were self-consistent."], "by_quantity": ["band gap: r²SCAN with its own U and V"], "in_general": "U, the repulsion within a d shell, and V, that with the ligands' p shells, come from their occupations' response to shifted levels, self-consistently in r²SCAN, on the ground state's structure and magnetic order. A U belongs to its functional and orbitals, here the 2+ ions'. Gaps missed measured ones by 0.4 eV on average in chlorides, bromides and chalcogenides, and 1 in oxides. MnF₂'s is over 3 eV too narrow. The DFT code calculates the states, their responses and each U and V. Our own scripts take means, gaps and orbitals' shares from its outputs, and the middle of any V that it gives only as a range.", "caveats": ["The f shell of Ce gets no U, so a gap that ends in f states comes out too narrow.", "U and V are calculated, but the orbitals on which they act were chosen here partly for giving gaps nearer to some measured ones, perhaps including this crystal's."]}, "notes": ["The DFT code calculated U and V by linear response in r²SCAN, without spin and with no atom moved, and repeated that until they were self-consistent.", "The f shell of Ce gets no U, so a gap that ends in f states comes out too narrow."], "structure": {"cell": {"a": 7.761}, "sites": [["Ce", "2a", 0, 0, 0], ["Fe", "8c", 0.25, 0.25, 0.25], ["P", "24g", 0, 0.151, 0.3513]], "relaxed_in": "r²SCAN", "starting_structure": "a calculated one from the Materials Project"}, "values": {"mean_U_by_linear_response_in_r²SCAN_in_eV": 7.93, "mean_V_to_the_ligands_by_linear_response_in_r²SCAN_in_eV": 0.63, "band_gap_by_r²SCAN+U+V_in_eV": 0.47, "band_gap_by_r²SCAN+U_with_its_own_U_and_no_V_in_eV": 0.47, "largest_moment_of_an_atom_by_r²SCAN+U+V_in_μB": 0}, "notes_on_the_results": {"notes": ["U: Fe 7.93 eV. V: Fe–P 0.63 eV at 2.23 Å.", "Raising the d levels of one Fe atom drives electrons out of its shell at 0.457 per eV with the potential held, and at 0.105 once the other electrons have responded. U is roughly the difference of those two rates' reciprocals.", "Occupations of the natural d orbitals, out of 1: Fe, 6.93 electrons, 0.92 × 2, 0.85, 0.39 × 2 of each spin.", "Band gap: U and V give 0.47 eV, the same U alone gives 0.47 eV, and plain r²SCAN gives 0.58 eV. A U lowers any orbital that bonding has more than half filled, even a formally empty one, and so can narrow a gap.", "Within 0.3 eV of the k-mesh's band edges, the valence band is 18% P p and 82% other orbitals, and the conduction band 4% P p and 94% other orbitals. Here d is counted on the 2+ ions' orbitals, and the other orbitals are all the rest, such as s bands and the other cations' empty shells."]}, "run_times": {"this_calculation": ["r²SCAN+U+V self-consistent Hubbard parameters by DFPT with ground states and bands (17 atoms, 2×2×2 k-mesh, 2×2×2 q-mesh): 2.3 min on 16 vCPUs (AMD EPYC)."]}}